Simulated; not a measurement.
{"molecule": "InH(NH3)", "what": "The cross section and rate for the ionisation of amminehydridoindium by electrons, with its polarisability, in the gas", "formula": "H4InN", "ligands": {"NH3": "ammine"}, "about": "Each species is calculated as one molecule in vacuum, in its lowest form found. Molecules are chosen to fill series, and some have never been made.", "series": ["The ions of MH(NH3), in the gas", "The ions of In(NH3)X, in the gas", "The ions of InHL (L neutral), in the gas", "The ions of InHₙ(NH3), in the gas"], "method": {"structure": "The lowest form found of the neutral, a singlet, from starts that the learned potential OrbMol-v2 proposed. It was relaxed in ωB97X-D3(BJ), in PySCF.", "cross_section": "The binary-encounter-Bethe (BEB) model of Kim and Rudd (Phys. Rev. A 50, 3954), a formula with no fitted constant, on the binding and kinetic energies of Hartree–Fock orbitals from PySCF 2.15.1. Those are in def2-TZVP. The level with the largest share (98%) of the orbital that ωB97X-D3(BJ)'s ion lacks is moved to ωB97M-V's vertical ionisation energy, as is any that lies above that, and the others keep Hartree–Fock's energies, which are often too deep. The rates depend strongly on those levels, so they're rougher than the peak. It's the total over all the ions that a collision gives, but leaves out excitation followed by autoionisation. Orbitals of like energies are listed together. Atoms beyond Ne have that basis uncontracted, and SBKJC core potentials, after Huo and Kim (Chem. Phys. Lett. 319, 576). Ionisation from those cores is left out.", "on_G₀W₀'s_levels": "The same sum, on ωB97X-D3(BJ)'s orbitals in that basis, with their binding energies from PySCF's G₀W₀ (density-fitted, by analytic continuation), and with no level moved. Each estimates a band of the photoelectron spectrum, without spin–orbit coupling, though beyond about 20 eV a real band often breaks up into satellites. Levels that DFT puts deeper than 40 eV only keep DFT's energies, and are marked so. A level's make-up is Löwdin's, in the free atoms' orbitals.", "dipole_and_polarisability": "ωB97M-V without its VV10 term, in PySCF, with all electrons in x2c-TZVPPall and diffuse functions. The polarisability is the electronic part alone, from the dipole in small static fields."}, "checks_against_measurements": ["On 13 measured peak cross sections of main-group molecules (etchants, CO2 and halides of Si, Ga, Ge and Sn), BEB on Hartree–Fock's levels is off by a mean of 1.54 Å² (20.6%), and it misses the limits that were set beforehand (20% in values, 50% in their differences, and 85% of those with the right sign). Its mean signed error is -9.8%, and its largest is 3.71 Å². Its differences between related molecules are 38% off, and 10 of the 11 that are clearly not zero have the right sign. On those 13, BEB on G₀W₀'s levels is off by 22.7%, and misses the limits too. On 7 more (alcohols, oxides of nitrogen and C2H2), which are too few to judge, the two are off by 12.5% and 20.6%, or 16.1% and 19.5% with a rough value for SiMe4.", "The rates, and the cross sections away from the peak, aren't checked.", "On 240 measured photoelectron bands up to 20 eV, of 50 small closed-shell molecules with no metal (matched in order), G₀W₀ is off by a mean of 0.24 eV (1.6%) and at most 1.0 eV, which passes the limit of 3% that was set beforehand. On 58 measured first bands of closed shells, many with heavy atoms, G₀W₀ is off by a mean of 0.15 eV (1.3%) and at most 0.5 eV, which passes the limit of 3% that was set beforehand. Radicals' aren't checked.", "On 16 measured polarisabilities (of hydrides, halides, three metallocenes and OsO4), ωB97M-V is off by a mean of 0.31 Å³ (3.6%), which passes the limit of 6% that was set beforehand, as do its trends. It had no case like this one, so this counts as unchecked."], "vertical_ionisation_energy_eV": {"ωB97M-V": 7.16, "PBE0-D3(BJ)": 7.04, "r²SCAN-D4": 7.0, "B2GP-PLYP-D3(BJ)": 7.09, "CCSD(T)": 7.19}, "Hartree–Fock_orbitals_[binding_eV,kinetic_eV,electrons]": [[6.8, 15.5, 2, "moved to the ionisation energy"], [11.2, 24.0, 2], [14.2, 33.0, 2], [18.5, 36.0, 4], [26.6, 122.6, 10], [32.4, 49.1, 2], [96.1, 89.6, 6], [143.4, 59.8, 2], [424.2, 601.9, 2]], "BEB_cross_section_Å²": {"8 eV": 0.379, "10 eV": 1.26, "12 eV": 2.08, "15 eV": 3.25, "20 eV": 4.81, "30 eV": 6.79, "50 eV": 8.29, "70 eV": 8.46, "100 eV": 8.06, "200 eV": 6.39, "500 eV": 3.84, "1000 eV": 2.37}, "its_peak": {"eV": 64, "Å²": 8.47}, "BEB_rate_coefficient_for_Maxwellian_electrons_m³_per_s": {"kT = 2 eV": {"value": 1.3e-15, "with_the_methods'_highest_and_lowest_ionisation_energies": [1.2e-15, 1.4e-15]}, "kT = 3 eV": {"value": 5.8e-15, "with_the_methods'_highest_and_lowest_ionisation_energies": [5.7e-15, 6.3e-15]}, "kT = 5 eV": {"value": 2.3e-14, "with_the_methods'_highest_and_lowest_ionisation_energies": [2.3e-14, 2.4e-14]}, "kT = 10 eV": {"value": 8.1e-14, "with_the_methods'_highest_and_lowest_ionisation_energies": [8e-14, 8.4e-14]}}, "on_G₀W₀'s_levels": {"G₀W₀_levels_[binding_eV,kinetic_eV,electrons,make-up]": [[7.1, 16.8, 2, "38% In 5p, 31% In 5s"], [10.6, 30.7, 2, "35% N 2p, 27% In 5s"], [13.1, 28.3, 2, "51% N 2p, 32% In 5s"], [17.6, 36.8, 4, "65% N 2p, 32% H 1s"], [23.3, 121.1, 10, "100% In 4d"], [28.6, 49.9, 2, "60% N 2s, 35% H 1s"], [83.8, 89.9, 6, "100% In 4p", "DFT's"], [127.0, 60.5, 2, "100% In 4s", "DFT's"], [392.9, 601.4, 2, "100% N 1s", "DFT's"]], "BEB_cross_section_Å²": {"8 eV": 0.392, "10 eV": 1.25, "12 eV": 2.12, "15 eV": 3.36, "20 eV": 5.02, "30 eV": 7.25, "50 eV": 8.94, "70 eV": 9.13, "100 eV": 8.73, "200 eV": 6.95, "500 eV": 4.19, "1000 eV": 2.58}, "its_peak": {"eV": 66, "Å²": 9.15}, "BEB_rate_coefficient_for_Maxwellian_electrons_m³_per_s": {"kT = 2 eV": 1.3e-15, "kT = 3 eV": 5.9e-15, "kT = 5 eV": 2.4e-14, "kT = 10 eV": 8.5e-14}, "agreement": "Its first level, at 7.11 eV, is 1% below ωB97M-V's vertical ionisation energy without its spin–orbit shift. Its peak is 8% above that on Hartree–Fock's levels, and its rate at kT = 3 eV is 2% above theirs."}, "in_ωB97M-V": {"dipole_moment_D": 3.76, "mean_polarisability_Å³": 10.5}, "atoms_in_ωB97X-D3(BJ)_Å": "In 0.000 0.000 0.000; H -0.529 -1.711 -0.500; N 0.444 0.041 -2.600; H -0.439 -0.188 -3.041; H 1.080 -0.725 -2.792; H 0.812 0.882 -3.028", "run_times": ["ωB97X-D3(BJ) relaxations of a neutral species, with its vibrations, and its single points in four functionals and with spin–orbit coupling, and its ions at that structure, its Hartree–Fock orbitals and its dipole in small fields, in PySCF (6 atoms): 190 s on 4 vCPUs (AMD EPYC).", "ωB97X-D3(BJ) single points of a neutral and its cation, with the neutral's Hartree–Fock orbitals and G0W0 levels, in PySCF (6 atoms): 10 s on 4 vCPUs (AMD EPYC)."]}